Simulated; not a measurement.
{"title": "Electromigration barriers: the Mo adatom on Mo3Al(100)", "crystal": {"formula": "Mo3Al", "structure": "A15", "space group": "Pm-3n (223)", "r²SCAN conventional cell's edges in Å, and its angles": [4.946, 4.946, 4.946, 90.0, 90.0, 90.0]}, "face": "An ideal cut, bare and relaxed, with no search for a reconstruction or segregation. It has Al and Mo outermost. Of this plane's 2 ideal cuts it's the lowest in r²SCAN, at the exact composition. Of the 5 densest lattice planes that were compared, this has the lowest r²SCAN surface energy, as the mean of a cut's two sides. Those cuts are all between whole layers. A face with only part of its top layer wasn't among them, and can be lower.", "method": "Plane-wave PAW DFT, in a periodic slab of 64 atoms, 8.7 Å thick, with its lowest layers held, about 15 Å of vacuum and a dipole correction, at the perfect crystal's lattice at 0 K, with no spin–orbit coupling or zero-point energy. The learned potential PET-MAD proposed the starting structures, and gives none of the values. Structures and vibrations are r²SCAN's, without spin, with 0.25 eV of Gaussian smearing and k-points about 0.22 Å⁻¹ apart. Energies are single points on an interpolated mesh that is twice as fine, extrapolated from 0.15 eV of smearing to none, each with a search for lower electronic and magnetic states at 0.32 Å⁻¹. PBEsol and RPBE take those structures, scaled to their own volumes of the crystal. The smooth cutoff's middle is 450 eV in r²SCAN and 360 eV in the others. The vibrations of form 2, the saddle of hop 3 and the saddle of hop 4 were run separately, in 11 minutes on an H100, and aren't among its listed runs.", "lab_check": "This method missed its lab check. The main method differed from 11 measured barriers of a metal's own adatom, on faces of Al, Cu, Ir, Rh and W, by 22% on average (9 too high), and gave no value for 1 more. Our limit for passing is 20%. Vacancies, formation energies and compounds' faces are unchecked.", "our_tests": "In r²SCAN, on pure metals, larger slabs moved 47 defects' easiest barriers on average by 5% of their mean size (0.29 eV at most, and 8 by over 10%), their formation energies by 10% (0.22 eV, and 22), and 39 activation energies by 4% (0.28 eV, and 7). Denser k-points moved barriers and activation energies by under 1% on average, and δD's prefactor by up to twofold. Compounds' faces weren't tested so. A search can miss a lower form or route. ", "about": "As this defect travels it carries 1 Mo atom with it. A migration barrier is the highest saddle of the lowest route found on which the defect advances without end, over the lowest form that has the same atoms, which needn't lie on that route. How much it carries depends on its number too, so the activation energy adds its formation energy, with atoms taken from or given to the bulk. That is an effective energy at 300 °C, with the chemical potentials that the bulk's single defects set at the exact composition. δD is its number per area in equilibrium, with its vibrations' entropy, times its diffusion coefficient and an atom's volume, on a terrace with no steps or thermal expansion. Neither δD nor the activation energy is given where it forms for under 0.15 eV in this slab, since a face with so cheap a defect wouldn't stay as it was cut. Rates are from classical harmonic transition-state theory, with the forms in equilibrium with each other, and are poor for barriers under about 0.15 eV. All methods use r²SCAN's vibrations of all the free atoms, in which any mode under 0.7 THz counts as that, but for a saddle's unstable one. Diffusion is that of a walk on the listed hops. A hop with no prefactor of its own takes that of r²SCAN's limiting one, and a form with no vibrations of its own takes the entropy of r²SCAN's lowest. The walk's count of parallel paths can be threefold off. The temperatures stand for a working chip, an accelerated test and the hottest step in making its wiring, at zero pressure. The current's force isn't calculated here. Lengths are in Å, volumes in Å³, charges in e and moments in μB. Bader charges are rough, and are left out where the program found their basins unstable.", "search": {"about": "The potential tried the extra atom's hops, alone and in exchange with a neighbour. The defect could have at most two further misplaced atoms or empty sites, within about 5 Å, and no deeper than 1.6 Å. It sought no saddle over 7 eV. r²SCAN screened the likely hops by single points, and refined the lowest routes by climbing-image elastic bands.", "on the potential": {"forms": 5, "elastic bands": 38}, "in r²SCAN": {"single points": 10, "relaxations": 4, "elastic bands": 5}}, "supercell": [[9.8923, 0.0, 0.0], [0.0, 9.8923, 0.0], [0.0, 0.0, 24.0]], "top layers of the clean face, in r²SCAN": {"Al": {"mean Bader charge": 0.7}, "Mo": {"mean Bader charge": -0.43}}, "forms, with energies over each method's lowest": [{"form": 1, "energy, eV": {"r²SCAN": 0.0, "PBEsol": 0.0, "RPBE": 0.0}, "in r²SCAN": {"parts": [{"part": "Mo adatom", "height over the top": 1.01, "straight beneath": "Mo, 2.3 down", "neighbours": {"Mo": "1 at 2.30, 2 at 2.95, 2 at 3.02", "Al": "2 at 2.72"}, "moment": 0.35}], "structure": {"elements, in order": "Al4Mo16Al12Mo33", "positions": [[2.4731, 2.4731, 7.7365], [2.4731, 7.4192, 7.7365], [7.4192, 2.4731, 7.7365], [7.4192, 7.4192, 7.7365], [0.0, 2.4731, 6.5], [3.7096, 0.0, 7.7365], [1.2365, 0.0, 7.7365], [0.0, 2.4731, 8.9731], [0.0, 7.4192, 6.5], [3.7096, 4.9462, 7.7365], [1.2365, 4.9462, 7.7365], [0.0, 7.4192, 8.9731], [4.9461, 2.4731, 6.5], [8.6558, 0.0, 7.7365], [6.1827, 0.0, 7.7365], [4.9461, 2.4731, 8.9731], [4.9461, 7.4192, 6.5], [8.6558, 4.9462, 7.7365], [6.1827, 4.9462, 7.7365], [4.9461, 7.4192, 8.9731], [-0.0001, -0.0022, 10.1786], [2.4903, 2.473, 12.6306], [0.0001, -0.0633, 15.2202], [-0.0001, 4.9483, 10.1787], [2.4659, 7.4191, 12.6196], [-0.0001, 5.0082, 15.2202], [4.9463, 0.0017, 10.1978], [7.4026, 2.473, 12.6299], [4.9466, 0.0283, 15.2301], [4.9462, 4.9445, 10.1977], [7.4258, 7.419, 12.6211], [4.9463, 4.919, 15.2296], [2.4814, 1.2319, 10.1758], [2.4814, 3.7144, 10.1758], [0.0015, 2.4731, 11.4238], [3.7196, -0.0107, 12.6759], [1.225, 0.0196, 12.6517], [0.0004, 2.4728, 13.9127], [2.4135, 1.2121, 14.9917], [2.4146, 3.7338, 14.9912], [2.4743, 6.1784, 10.177], [2.4744, 8.6601, 10.177], [0.0, 7.4192, 11.4795], [3.7196, 4.9569, 12.6757], [1.2249, 4.9265, 12.6518], [0.0, 7.4188, 13.9863], [2.494, 6.1615, 14.9566], [2.4954, 8.6765, 14.9568], [7.4108, 1.2317, 10.1751], [7.4108, 3.7145, 10.1752], [4.9462, 2.4733, 11.4998], [8.6682, 0.0191, 12.6516], [6.1738, -0.0108, 12.6758], [4.9493, 2.4732, 14.0384], [7.4782, 1.2124, 14.991], [7.4772, 3.7334, 14.9908], [7.418, 6.1785, 10.1774], [7.418, 8.6601, 10.1775], [4.9462, 7.4193, 11.4967], [8.6683, 4.9269, 12.6516], [6.1738, 4.9569, 12.6756], [4.9431, 7.4198, 14.0413], [7.3995, 6.1584, 14.9557], [7.399, 8.6795, 14.9559], [0.0467, 2.4725, 16.2127]]}}}, {"form": 2, "energy, eV": {"r²SCAN": 0.2, "PBEsol": 0.03, "RPBE": 0.18}, "in r²SCAN": {"parts": [{"part": "Mo on Al's site", "site's depth under the top": 0.0}, {"part": "Al adatom", "height over the top": 1.17, "straight beneath": "Mo, 2.5 down", "neighbours": {"Mo": "1 at 2.55, 1 at 2.70, 2 at 2.96, 2 at 3.10", "Al": "1 at 2.82"}}], "the parts' distances from each other, from an antisite's lattice site": [2.66], "its vibrations' entropy over form 1's, in k": 0.9, "its share of these defects at 300 °C": 0.07}}, {"form": 3, "energy, eV": {"r²SCAN": 1.72, "PBEsol": 1.55, "RPBE": 1.53}, "in r²SCAN": {"parts": [{"part": "Mo on Al's site", "site's depth under the top": 0.0}, {"part": "Al adatom", "height over the top": 2.01, "straight beneath": "no atom", "neighbours": {"Mo": "2 at 2.61, 1 at 2.82"}}], "the parts' distances from each other, from an antisite's lattice site": [2.79]}}, {"form": 4, "energy, eV": {"r²SCAN": 1.77, "PBEsol": 1.79, "RPBE": 1.55}, "in r²SCAN": {"parts": [{"part": "Mo adatom", "height over the top": 1.67, "straight beneath": "no atom", "neighbours": {"Mo": "2 at 2.33", "Al": "2 at 2.87"}}]}}], "hops, with energies likewise": [{"hop": 1, "from form": 2, "to form": 3, "moves": ["Al goes 3.2 Å"], "saddle, eV": {"r²SCAN": 1.78, "PBEsol": 1.61, "RPBE": 1.58}}, {"hop": 2, "from form": 1, "to form": 4, "moves": ["Mo goes 3.53 Å"], "saddle, eV": {"r²SCAN": 2.18, "PBEsol": 2.35, "RPBE": 2.04}, "r²SCAN Vineyard prefactor from form 1, THz": 1.5}, {"hop": 3, "from form": 2, "to form": 1, "moves": ["Al goes 2.6 Å, from off the sites to Al's site", "Mo goes 2.57 Å, from Al's site to off the sites"], "saddle, eV": {"r²SCAN": 2.3, "PBEsol": 2.18, "RPBE": 2.13}, "r²SCAN Vineyard prefactor from form 1, THz": 19.0}, {"hop": 4, "from form": 1, "to form": 1, "moves": ["Mo goes 4.95 Å"], "saddle, eV": {"r²SCAN": 2.3, "PBEsol": 2.36, "RPBE": 2.09}, "r²SCAN Vineyard prefactor from form 1, THz": 3.4}], "directions": {"along [001]": {"the hops in one period of r²SCAN's route, each in some orientation and sense": [2, 2], "limiting hop": {"r²SCAN": 2, "PBEsol": 3, "RPBE": 2}, "migration barrier, eV": {"r²SCAN": 2.18, "PBEsol": 2.18, "RPBE": 2.04, "spread": "0.14 eV, or 6% of their mean size"}, "activation energy, with its formation, eV": {"r²SCAN": 2.83, "PBEsol": 2.91, "RPBE": 2.67, "spread": "0.24 eV, or 9% of their mean size"}, "rates": {"r²SCAN unstable mode, i THz": 2.1, "r²SCAN Vineyard prefactor from form 1, in the fixed cell, THz": 1.5, "modes too soft to be harmonic, which count as 0.7 THz, with a slightly unstable one negative": [-0.4], "prefactor in a method with another limiting hop or lowest form, from r²SCAN's vibrations of those, as used, THz": {"PBEsol": 19.0}, "log10 of the passages over one such saddle each way, per second, over the number of defects in the lowest form": {"100 °C": {"r²SCAN": -17.3, "PBEsol": -16.1, "RPBE": -15.4, "spread": 1.9}, "300 °C": {"r²SCAN": -7.0, "PBEsol": -5.9, "RPBE": -5.8, "spread": 1.2}, "400 °C": {"r²SCAN": -4.2, "PBEsol": -3.0, "RPBE": -3.1, "spread": 1.2}}}, "log10 of the defect's own diffusion coefficient at 300 °C, in cm²/s": {"r²SCAN": -21.4, "PBEsol": -21.3, "RPBE": -20.1}, "log10 of δD, in cm³/s": {"100 °C": {"r²SCAN": -48.5, "PBEsol": -48.9, "RPBE": -46.2, "spread": 2.7}, "300 °C": {"r²SCAN": -35.0, "PBEsol": -35.2, "RPBE": -33.5, "spread": 1.7}, "400 °C": {"r²SCAN": -31.3, "PBEsol": -31.4, "RPBE": -29.9, "spread": 1.5}}, "limiting saddle, in r²SCAN": {"moving atoms": [{"element": "Mo", "off the straight line": 0.17, "neighbours": {"Mo": "1 at 2.19, 1 at 2.96", "Al": "1 at 2.53"}, "moment": 1.19}], "structure": {"elements, in order": "Al4Mo16Al12Mo33", "positions": [[2.4731, 2.4731, 7.7365], [2.4731, 7.4192, 7.7365], [7.4192, 2.4731, 7.7365], [7.4192, 7.4192, 7.7365], [0.0, 2.4731, 6.5], [3.7096, 0.0, 7.7365], [1.2365, 0.0, 7.7365], [0.0, 2.4731, 8.9731], [0.0, 7.4192, 6.5], [3.7096, 4.9462, 7.7365], [1.2365, 4.9462, 7.7365], [0.0, 7.4192, 8.9731], [4.9461, 2.4731, 6.5], [8.6558, 0.0, 7.7365], [6.1827, 0.0, 7.7365], [4.9461, 2.4731, 8.9731], [4.9461, 7.4192, 6.5], [8.6558, 4.9462, 7.7365], [6.1827, 4.9462, 7.7365], [4.9461, 7.4192, 8.9731], [0.0028, 0.0025, 10.1811], [2.4752, 2.513, 12.582], [-0.0956, -0.0624, 15.1538], [-0.0003, 4.9433, 10.1876], [2.4642, 7.4218, 12.6466], [-0.0188, 4.9805, 15.216], [4.9498, 0.0014, 10.1677], [7.43, 2.4713, 12.6196], [4.9542, -0.0175, 15.1705], [4.9448, 4.9445, 10.187], [7.411, 7.4163, 12.6096], [4.9394, 4.9389, 15.2083], [2.4785, 1.2316, 10.1693], [2.471, 3.7162, 10.1726], [0.0021, 2.4702, 11.4979], [3.7339, -0.0354, 12.6082], [1.2305, -0.0018, 12.6482], [0.0143, 2.4979, 14.0266], [2.5737, 1.2671, 14.8811], [2.4244, 3.7853, 14.9845], [2.4723, 6.1824, 10.1752], [2.4702, 8.6566, 10.1781], [-0.0018, 7.4176, 11.4763], [3.7158, 4.9606, 12.6571], [1.2179, 4.9507, 12.6596], [-0.0005, 7.4091, 13.9787], [2.4806, 6.1638, 14.9835], [2.3771, 8.685, 15.0499], [7.4226, 1.2316, 10.1727], [7.4186, 3.7144, 10.1761], [4.944, 2.4677, 11.4883], [8.6657, 0.0019, 12.6456], [6.1765, -0.0023, 12.639], [5.0126, 2.4736, 14.0113], [7.3955, 1.2183, 14.964], [7.4177, 3.747, 14.9525], [7.4175, 6.1774, 10.1719], [7.4215, 8.6595, 10.1705], [4.9336, 7.4182, 11.4912], [8.6614, 4.9366, 12.6532], [6.1662, 4.9509, 12.6536], [4.9168, 7.4084, 14.0181], [7.4135, 6.1611, 14.9452], [7.3563, 8.6667, 14.9369], [1.5066, 1.0354, 16.7757]]}}}, "across [001]": {"the hops in one period of r²SCAN's route, each in some orientation and sense": [2, 2], "limiting hop": {"r²SCAN": 2, "PBEsol": 2, "RPBE": 2}, "migration barrier, eV": {"r²SCAN": 2.18, "PBEsol": 2.35, "RPBE": 2.04, "spread": "0.30 eV, or 14% of their mean size"}, "activation energy, with its formation, eV": {"r²SCAN": 2.83, "PBEsol": 3.08, "RPBE": 2.67, "spread": "0.41 eV, or 14% of their mean size"}, "rates": {"r²SCAN unstable mode, i THz": 2.1, "r²SCAN Vineyard prefactor from form 1, in the fixed cell, THz": 1.5, "modes too soft to be harmonic, which count as 0.7 THz, with a slightly unstable one negative": [-0.4], "log10 of the passages over one such saddle each way, per second, over the number of defects in the lowest form": {"100 °C": {"r²SCAN": -17.3, "PBEsol": -19.5, "RPBE": -15.4, "spread": 4.1}, "300 °C": {"r²SCAN": -7.0, "PBEsol": -8.5, "RPBE": -5.8, "spread": 2.7}, "400 °C": {"r²SCAN": -4.2, "PBEsol": -5.4, "RPBE": -3.1, "spread": 2.3}}}, "log10 of the defect's own diffusion coefficient at 300 °C, in cm²/s": {"r²SCAN": -21.6, "PBEsol": -23.2, "RPBE": -20.2}, "log10 of δD, in cm³/s": {"100 °C": {"r²SCAN": -48.6, "PBEsol": -51.6, "RPBE": -46.2, "spread": 5.4}, "300 °C": {"r²SCAN": -35.2, "PBEsol": -37.0, "RPBE": -33.6, "spread": 3.4}, "400 °C": {"r²SCAN": -31.4, "PBEsol": -33.0, "RPBE": -30.0, "spread": 3.0}}, "limiting saddle, in r²SCAN": {"moving atoms": [{"element": "Mo", "off the straight line": 0.17, "neighbours": {"Mo": "1 at 2.19, 1 at 2.96", "Al": "1 at 2.53"}, "moment": 1.19}], "structure": {"elements, in order": "Al4Mo16Al12Mo33", "positions": [[2.4731, 2.4731, 7.7365], [2.4731, 7.4192, 7.7365], [7.4192, 2.4731, 7.7365], [7.4192, 7.4192, 7.7365], [0.0, 2.4731, 6.5], [3.7096, 0.0, 7.7365], [1.2365, 0.0, 7.7365], [0.0, 2.4731, 8.9731], [0.0, 7.4192, 6.5], [3.7096, 4.9462, 7.7365], [1.2365, 4.9462, 7.7365], [0.0, 7.4192, 8.9731], [4.9461, 2.4731, 6.5], [8.6558, 0.0, 7.7365], [6.1827, 0.0, 7.7365], [4.9461, 2.4731, 8.9731], [4.9461, 7.4192, 6.5], [8.6558, 4.9462, 7.7365], [6.1827, 4.9462, 7.7365], [4.9461, 7.4192, 8.9731], [0.0028, 0.0025, 10.1811], [2.4752, 2.513, 12.582], [-0.0956, -0.0624, 15.1538], [-0.0003, 4.9433, 10.1876], [2.4642, 7.4218, 12.6466], [-0.0188, 4.9805, 15.216], [4.9498, 0.0014, 10.1677], [7.43, 2.4713, 12.6196], [4.9542, -0.0175, 15.1705], [4.9448, 4.9445, 10.187], [7.411, 7.4163, 12.6096], [4.9394, 4.9389, 15.2083], [2.4785, 1.2316, 10.1693], [2.471, 3.7162, 10.1726], [0.0021, 2.4702, 11.4979], [3.7339, -0.0354, 12.6082], [1.2305, -0.0018, 12.6482], [0.0143, 2.4979, 14.0266], [2.5737, 1.2671, 14.8811], [2.4244, 3.7853, 14.9845], [2.4723, 6.1824, 10.1752], [2.4702, 8.6566, 10.1781], [-0.0018, 7.4176, 11.4763], [3.7158, 4.9606, 12.6571], [1.2179, 4.9507, 12.6596], [-0.0005, 7.4091, 13.9787], [2.4806, 6.1638, 14.9835], [2.3771, 8.685, 15.0499], [7.4226, 1.2316, 10.1727], [7.4186, 3.7144, 10.1761], [4.944, 2.4677, 11.4883], [8.6657, 0.0019, 12.6456], [6.1765, -0.0023, 12.639], [5.0126, 2.4736, 14.0113], [7.3955, 1.2183, 14.964], [7.4177, 3.747, 14.9525], [7.4175, 6.1774, 10.1719], [7.4215, 8.6595, 10.1705], [4.9336, 7.4182, 11.4912], [8.6614, 4.9366, 12.6532], [6.1662, 4.9509, 12.6536], [4.9168, 7.4084, 14.0181], [7.4135, 6.1611, 14.9452], [7.3563, 8.6667, 14.9369], [1.5066, 1.0354, 16.7757]]}}}}, "for reference, copper's adatom on (111), calculated alike": {"migration barrier, eV": {"r²SCAN": 0.05, "PBEsol": 0.05, "RPBE": 0.05}, "activation energy, with its formation, eV": {"r²SCAN": 0.94, "PBEsol": 0.99, "RPBE": 0.75}}, "doubts": ["Some of these results are doubtful; see the notes after them."], "notes_on_the_results": {"doubts": ["Some of its structures, but not all, have moments on the slab's held underside, and their magnetism lowers them by up to 0.10 eV in r²SCAN. So that much of its energies' differences may not be the defect's own.", "The search found other magnetic states, lower by up to 0.10 eV in r²SCAN. Their energies are used, but their structures weren't relaxed again. r²SCAN tends to overstate metals' magnetism.", "In r²SCAN the Al adatom on (100) forms for under 0.15 eV, so in equilibrium this face wouldn't stay as it was cut."]}, "run_times": ["r²SCAN relaxation of the crystal, and its stresses in each functional, in the DFT code (8 atoms): 27 s on 16 vCPUs (AMD EPYC).", "r²SCAN relaxation of the clean face in the DFT code (16 atoms): 18 s on 16 vCPUs (AMD EPYC).", "r²SCAN relaxation (64 atoms): 34 s on 16 vCPUs (AMD EPYC).", "r²SCAN single point, with a search for lower electronic states, in the DFT code (64 atoms): 1,529 s on 16 vCPUs (AMD EPYC).", "PBEsol single point, with a search for lower electronic states, in the DFT code (64 atoms): 137 s on 16 vCPUs (AMD EPYC).", "RPBE single point, with a search for lower electronic states, in the DFT code (64 atoms): 101 s on 16 vCPUs (AMD EPYC).", "r²SCAN vibrations in the DFT code, 3 runs (64 to 65 atoms): 31 to 270 s each on one H200.", "search for forms and paths on a learned potential (65 atoms): 252 s on 16 vCPUs (AMD EPYC).", "r²SCAN single points on proposed structures in the DFT code, 2 runs (65 atoms): 135 to 170 s each on 16 vCPUs (AMD EPYC).", "r²SCAN relaxation, 4 runs (65 atoms): 9 to 15 s each on one H200.", "r²SCAN climbing-image elastic band in the DFT code, 5 runs (65 atoms): 31 to 48 s each on one H200.", "r²SCAN single point, with a search for lower electronic states, in the DFT code, 8 runs (65 atoms): 24 to 51 s each on one H200.", "PBEsol single point, with a search for lower electronic states, in the DFT code, 7 runs (65 atoms): 13 to 22 s each on one H200.", "RPBE single point, with a search for lower electronic states, in the DFT code, 8 runs (65 atoms): 13 to 24 s each on one H200.", "PBEsol single point, with a search for lower electronic states, in the DFT code (65 atoms): 17 s on one H100."]}